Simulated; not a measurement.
{"formula": "HfNiCuSi2", "space_group": "I-4m2", "property": "surface energy and work function", "of": {"face": "(0 0 1)", "terminations": ["Si, with Hf at 1.14 Å beneath it as cut", "NiCu, with Si at 1.34 Å beneath it as cut"]}, "method": {"name": "r²SCAN on a slab", "program": "dft", "known_error": "In our r²SCAN tests, work functions were 0.2 eV too low on average and up to 0.7 (37 faces of 16 crystals), and five elements' mean surface energies within 21% of measurement; compounds' are untested."}, "notes": ["The slab has no spin, so any moment that Ni would take up at the face is left out.", "The surface stress is rough: in our test on one face of a metal, it went from 0.8 to 1.9 N/m with the mesh and the thickness.", "The cut breaks 14.6 Cu–Si (2.29 Å), 14.6 Hf–Cu (3.10 Å), 14.6 Hf–Ni (3.10 Å) and 14.6 Ni–Si (2.29 Å) bonds per nm², for the two new faces together.", "The slab's two sides differ, so its energy and stress are their means, and any pair of numbers is in the order of the terminations.", "The slab is bare and stoichiometric. A learned potential (PET-OMat) chose its cut and starting positions, from which r²SCAN relaxed it, with its middle held. A reconstruction may have been missed, and no other thickness was tried.", "The values leave out spin–orbit coupling."], "structure": {"cell": {"a": 3.706, "c": 9.927}, "sites": [["Hf", "2a", 0, 0, 0], ["Ni", "2c", 0, 0.5, 0.25], ["Cu", "2d", 0, 0.5, 0.75], ["Si", "4e", 0, 0, 0.3848]], "relaxed_in": "r²SCAN", "starting_structure": "a guess, made by putting other elements into another crystal's structure, and relaxing or resizing it with learned potentials", "slab": {"atoms": 15, "thickness_A": 14.9, "surface_cell": {"a": 3.71, "b": 3.71, "gamma": 90.0}}}, "values": {"mean_surface_energy_J_per_m2": 2.32, "work_function_eV": [4.91, 4.66], "mean_tensile_surface_stress_averaged_over_directions_N_per_m": 2.4, "outer_atoms_move_out_from_slab_middle_A": [{"Si": 0.05}, {"Ni": -0.18, "Cu": -0.02}]}, "ground_state": {"method": "r²SCAN", "program": "dft", "energy_above_hull_meV_per_atom": 0, "magnetic_order": "none"}, "notes_on_the_results": {"notes": ["Another cut of this face gives 2.02 J/m², as the mean of its two sides.", "Another cut of this face gives 2.39 J/m²."]}, "run_times": {"this_property": ["The learned potential PET-OMat, first guess at the structure, which DFT may not use (5 atoms): 6 s on 4 vCPUs (Intel Xeon).", "The learned potential PET-OMat, screening and relaxations of candidate slabs, 3 runs (at most 112 atoms): from 26 s (1 face) to 2.1 min (12 faces) on 16 vCPUs (Intel Xeon), summing to 3.1 min.", "r²SCAN relaxation in a fixed cell, 6 runs (cell with vacuum): from 26 s (15 atoms, 100 k-points, 4 steps) to 4.1 min (50 atoms, 40 k-points, 5 steps) on 16 vCPUs, summing to 8.2 min.", "r²SCAN single point, 8 runs: from 29 s (15 atoms, 225 k-points, cell with vacuum) to 2.5 min (50 atoms, 90 k-points, cell with vacuum) on 16 vCPUs (AMD EPYC), summing to 8.4 min.", "r²SCAN single point, 3 runs (5 atoms): from 50 s (3,150 k-points) to 1.7 min (3,240 k-points) on 4 vCPUs (AMD EPYC), summing to 3.9 min.", "Together these used 5.5 vCPU-hours.", "These runs were for 6 cuts of its faces together."]}}